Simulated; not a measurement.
{"formula": "Y12In3Al", "space_group": "P4/mmm", "property": "magnetic ground state among collinear orders", "method": {"name": "r²SCAN", "program": "dft", "known_error": "On metals with no moment on V to Ni or in an f shell in our tests, it told rightly whether a magnet has a net moment or is an antiferromagnet in 4 of 7, gave moments to 7 of 18 that have no magnetic order, and made weak magnets' moments several times too large. Its competing phases and elements may have used any of our builds. Put on one zero, their energies agreed within 0.13 meV per atom in nine of ten, but about one magnetic run in fifty ended in another state."}, "notes": ["The moments are spins alone, and a site's is that within a sphere whose radius is about 0.4 of its atom's shortest bond.", "A label such as Y1 counts that element's sites, in the structure's order.", "The polarisation is averaged over about 0.1 eV.", "r²SCAN can give a metal moments that are too large, or that the real one lacks, and can choose the wrong order."], "caution": "Some of these results are doubtful; see the notes after them.", "values": {"magnetic_order": "ferromagnetic", "kind_of_order_is_decided_in_this_method": true, "net_moment_μB_per_formula_unit": 6.75, "magnetisation_T": 0.17, "site_moments_μB": {"Y1": 0.4, "Y2": 0.37, "Y3": 0.39, "Y4": 0.41, "Y5": 0.36, "In1": -0.08, "In2": -0.08, "Al": -0.07}, "spin_polarisation_at_fermi_level_percent": 46, "list_of_orders": [{"order": "parallel spins", "energy_meV_per_magnetic_atom": 0}, {"order": "spins opposed in none of the Y4–Y4 pairs at 3.43 Å, all of the Y2–Y3 pairs at 4.82 Å and none of the Y1–Y3 pairs at 4.89 Å (0.4 μB on only 2/3 of the Y)", "energy_meV_per_magnetic_atom": 6.7}, {"order": "spins opposed in none of the Y2–Y3 pairs at 4.82 Å and all of the Y1–Y3 pairs at 4.89 Å (0.4 μB on only 2/3 of the Y)", "energy_meV_per_magnetic_atom": 9.0}]}, "structure": {"cell": {"a": 4.857, "c": 19.426}, "sites": [["Y", "1a", 0, 0, 0], ["Y", "1b", 0, 0, 0.5], ["Y", "2g", 0, 0, 0.2518], ["Y", "4i", 0, 0.5, 0.1259], ["Y", "4i", 0, 0.5, 0.3782], ["In", "1c", 0.5, 0.5, 0], ["In", "2h", 0.5, 0.5, 0.2515], ["Al", "1d", 0.5, 0.5, 0.5]], "relaxed_in": "r²SCAN", "starting_structure": "a calculated one from the Alexandria database"}, "ground_state": {"method": "r²SCAN", "program": "dft", "energy_above_hull_meV_per_atom": 43}, "notes_on_the_results": {"notes": ["By their coarse meshes of k-points, the list's energies can be several meV off.", "This is the lowest state found from 36 collinear starts. The list's distances and energies, per Y, are from rougher runs with fewer k-points, on the structure relaxed from parallel spins. The list leaves out further states, from +11.3 up."]}}